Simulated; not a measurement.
{"formula": "CeSc3(BO3)4", "space_group": "R32", "property": "dielectric response", "method": {"name": "r²SCAN+U (U = 1 eV on Ce) finite displacements for the vibrations and the Born charges, by forces and Berry phases, and HSE06 perturbation theory for the electronic permittivity, at 0 K, in its magnetic order", "program": "dft", "known_error": "In our tests of this method on magnetic insulators in which HSE06 gave a value, most of them with a U, the electronic permittivity was typically 5% from the measured one (12 crystals, whose mean errors reached 10%), and the static one typically 7% (15, many measured at room temperature, whose mean errors reached 21%)."}, "notes": ["Perturbation theory here doesn't take r²SCAN with spin, so the electronic permittivity is HSE06's, on the same structure.", "The indices and the reflectance, at normal incidence, hold well below the gap and above the vibrations, and the polarisability is by Clausius and Mossotti's relation. A single permittivity is a mean over directions, and the single index and the reflectance follow from the mean electronic permittivity. The principal indices are listed lowest first, and the birefringence is their spread.", "Tensors have x along a and y in the plane of a and b, and a Born tensor is that of the atom at its site's listed position, with a row for each direction of the field. An element's sites are numbered in the structure's order.", "The listed frequencies are harmonic, at Γ and transverse, with each degenerate set given once. Stability away from Γ wasn't calculated.", "The static permittivity is for a cell that keeps its shape, so it leaves out any part from a piezoelectric strain.", "The remaining notes are on the crystal's structure and ground state.", "In our tests on UO₂, CeO₂ and CeF₃, the gap in r²SCAN+U was about 1 to 3 eV too narrow (against the measured gaps in Chen and Kaltsoyannis, J. Phys. Chem. C 126, 11426, 2022; Lukens et al., Chemical Science, 2023; and Itoh et al., Journal of Luminescence, 2009).", "r²SCAN+U can choose the wrong magnetic order, or give one to a crystal that really has none."], "caution": "The crystal's structure or ground state is in some doubt; see the notes after the results.", "values": {"static_permittivity": 15.3, "electronic_permittivity": 3.31, "ionic_permittivity": 12.0, "refractive_index": 1.82, "principal_refractive_indices": [1.764, 1.845, 1.845], "birefringence": 0.081, "reflectance_below_the_gap": 0.084, "electronic_polarisability_Å3_per_formula_unit": 23.0, "static_permittivity_tensor": [[13.2, 0, 0], [0, 13.2, 0], [0, 0, 19.5]], "electronic_permittivity_tensor": [[3.4, 0, 0], [0, 3.4, 0], [0, 0, 3.11]], "born_charges_e": [{"site": "Ce", "mean": 4.15, "tensor": [[4.16, 0, 0], [0, 4.16, 0], [0, 0, 4.13]]}, {"site": "Sc", "mean": 3.93, "tensor": [[3.81, 0, 0], [0, 3.83, 0.12], [0, 0.08, 4.15]]}, {"site": "B1", "mean": 2.49, "tensor": [[3.36, 0, 0], [0, 3.36, 0], [0, 0, 0.75]]}, {"site": "B2", "mean": 2.38, "tensor": [[3.03, 0, 0], [0, 3.25, 0.18], [0, 0.16, 0.87]]}, {"site": "O1", "mean": -2.13, "tensor": [[-3.1, 0, 0], [0, -1.61, -0.54], [0, -0.5, -1.67]]}, {"site": "O2", "mean": -2.13, "tensor": [[-2.99, 0, 0], [0, -1.74, -0.33], [0, -0.37, -1.64]]}, {"site": "O3", "mean": -2.14, "tensor": [[-2.19, -0.48, -0.71], [-0.51, -2.55, 0.02], [-0.67, 0.06, -1.67]]}], "infrared_active_frequencies_cm-1": [35, 78, 148, 161, 172, 175, 201, 225, 240, 246, 267, 276, 294, 329, 334, 372, 374, 384, 424, 579, 626, 627, 660, 695, 733, 738, 970, 1221, 1241, 1271, 1289], "permittivity_that_each_adds": [3.01, 2.03, 0.0, 0.29, 0.1, 0.19, 0.14, 0.39, 0.01, 0.77, 0.83, 0.03, 0.42, 0.23, 0.36, 0.41, 0.05, 1.87, 0.0, 0.0, 0.0, 0.0, 0.03, 0.18, 0.01, 0.03, 0.0, 0.42, 0.04, 0.0, 0.17], "other_optical_frequencies_cm-1": [172, 301, 456, 624, 961, 984, 1248], "highest_polar_longitudinal_frequency_cm-1": 1425}, "structure": {"cell": {"a": 9.818, "c": 7.959}, "sites": [["Ce", "3a", 0, 0, 0], ["Sc", "9d", 0.4515, 0, 0], ["B", "3b", 0, 0, 0.5], ["B", "9e", 0.5503, 0, 0.5], ["O", "9e", 0.1404, 0, 0.5], ["O", "9e", 0.4101, 0, 0.5], ["O", "18f", 0.0206, 0.8082, 0.1812]], "relaxed_in": "r²SCAN+U (U = 1 eV on Ce)", "starting_structure": "a measured one from the Crystallography Open Database"}, "ground_state": {"method": "r²SCAN+U", "program": "dft", "energy_above_hull_meV_per_atom": 0, "magnetic_order": "ferromagnetic", "kind_of_order_is_decided_in_this_method": false}, "notes_on_the_results": {"notes": ["Of the 12.0 that the ions add to the mean permittivity, 3.01 comes from the vibration at 35 cm⁻¹ (kinetic energy 43% O, 40% Ce and 15% Sc), 2.03 from that at 78 cm⁻¹ (52% Ce, 30% O and 15% Sc) and 1.87 from that at 384 cm⁻¹ (61% O and 36% Sc). The polar vibrations' mean frequency, weighted by what each adds and taken over inverse squares, is 65 cm⁻¹.", "The lowest optical vibration's kinetic energy is 43% O, 40% Ce and 15% Sc, and the highest one's 73% B and 26% O.", "For comparison, the crystal was relaxed again and calculated wholly in PBEsol, with a U of 4 eV on Ce. Its volume there is 0.8% smaller. Its gap on the k-mesh is then 3.90 eV. That gives a mean electronic permittivity of 3.79 and a static one of 17.2, with the lowest vibration at 32 cm⁻¹. That relaxation, and any run in PBEsol with phonons or Berry phases, count in this record's times, but not in its values.", "The remaining notes are on the crystal's structure and ground state.", "Learned potentials relaxed some other structures of this formula and put them higher, and DFT didn't calculate them, so one may still be lower.", "The magnetic order is undecided, since the lowest states are too close to rank with confidence."]}, "run_times": {"this_property": ["r²SCAN+U finite-difference Γ-point phonons with their ground state (20 atoms, 80 k-points, spin-polarised): 14 min on 16 vCPUs (AMD EPYC).", "r²SCAN+U single point with Berry-phase polarisation (20 atoms, 5×5×5 k-mesh, spin-polarised): 97 s on 4 vCPUs (AMD EPYC).", "r²SCAN+U single point with Berry-phase polarisation, 24 runs (20 atoms, 5×5×5 k-mesh, spin-polarised): 66 s to 2.5 min each on 16 vCPUs (AMD EPYC), summing to 40 min.", "HSE06 single point (20 atoms, 3×3×3 k-mesh, spin-polarised): 86 s on 16 vCPUs (AMD EPYC).", "HSE06 DFPT permittivity and Born charges with their ground state (20 atoms, 3×3×3 k-mesh, spin-polarised): 7.8 min on 32 vCPUs (AMD EPYC).", "PBEsol+U single point, 5 runs (20 atoms, spin-polarised): from 7 s (3×3×3 k-mesh, light settings) to 46 s (176 k-points) on 4 vCPUs (AMD EPYC), summing to 1.8 min.", "PBEsol+U search for the lowest filling of the orbitals, 2 runs (20 atoms, 3×3×3 k-mesh, spin-polarised, light settings): 10 to 51 s each on 4 vCPUs (AMD EPYC).", "PBEsol+U relaxation (20 atoms, 54 k-points, spin-polarised, 5 steps): 32 s on 16 vCPUs (AMD EPYC).", "PBEsol+U single point with band energies, 2 runs (20 atoms, 176 k-points, spin-polarised): 24 s (bands at 37 k-points) and 31 s (bands at 57 k-points) on 16 vCPUs (AMD EPYC).", "PBEsol+U DFPT Γ-point phonons, permittivity and Born charges with their ground state (20 atoms, 54 k-points, spin-polarised): 11 min on 16 vCPUs (AMD EPYC).", "Together these used 22 vCPU-hours."]}}